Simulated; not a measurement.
{"formula": "Na3ZrV2Se6", "space_group": "C2/m", "property": "refractive index and optical absorption", "method": {"name": "r²SCAN by independent particles, moved to HSE06's gap, without excitons, local fields, phonons or spin–orbit coupling", "program": "dft", "known_error": "We have no test on magnets, and in our tests on 54 other crystals with direct gaps over 1.2 eV, it missed the refractive index measured below the gap by 3% on average."}, "notes": ["HSE06 can open a false gap in a magnetic chalcogenide, pnictide or intermetallic compound of V, Cr, Fe, Co or Ni that is really a metal, or make a real gap far too wide: in one of our tests three times the measured one.", "The onsets share the error of HSE06's gap. In our tests on 44 magnetic insulators of 3d metals, HSE06 missed the measured gap, mostly an edge of absorption, by 0.7 eV on average, and was usually too wide.", "The remaining notes are on the crystal's structure and ground state.", "r²SCAN can choose the wrong magnetic order, or give one to a crystal that really has none."], "caution": "Some of these results are doubtful; see the notes after them.", "structure": {"cell": {"a": 6.553, "b": 11.502, "c": 7.273, "beta": 107.7}, "sites": [["Na", "2a", 0, 0, 0], ["Na", "4g", 0, 0.3369, 0], ["Zr", "2d", 0, 0.5, 0.5], ["V", "4h", 0, 0.1721, 0.5], ["Se", "4i", 0.2287, 0, 0.7116], ["Se", "8j", 0.244, 0.3308, 0.7177]], "relaxed_in": "r²SCAN", "starting_structure": "a calculated one from the Alexandria database"}, "values": {"refractive_index_at_long_wavelengths": 2.8, "electronic_permittivity": 7.84, "refractive_index_at_589_nm": 2.76, "refractive_index_at_589_nm_by_polarisation": {"at 15° from c": 2.56, "at 30° from a": 2.6, "at 28° from b": 3.09}, "birefringence_at_long_wavelengths": 0.74, "birefringence_at_589_nm": 0.528, "abbe_number": null, "onset_of_direct_absorption_at_1_per_μm_eV": 1.31, "onset_above_band_gap_eV": 0.07, "onset_of_direct_absorption_at_10_per_μm_eV": 1.37, "direct_absorption_at_589_nm_per_μm": 0.26, "efficiency_of_an_ideal_solar_cell_0.5_μm_thick_by_direct_absorption_percent": 25.3}, "ground_state": {"method": "r²SCAN", "program": "dft", "energy_above_hull_meV_per_atom": 0, "magnetic_order": "antiferromagnetic"}, "notes_on_the_results": {"notes": ["Every transition is moved up by 0.91 eV, which makes the least direct gap 1.31 eV, as in HSE06. The band gap in HSE06 is 1.24 eV, and without phonons nothing is absorbed between the two.", "The transition across r²SCAN's least direct gap is weak: its Kane energy 2|p|²/m is 0.04 eV, as a mean over polarisations. No transition at that point up to 3.0 eV higher has a mean Kane energy of 1 eV. But absorption is strong just above that gap, so the transition across the least direct gap doesn't describe the edge.", "The polarisations' onsets lie close together: their spread, from where one reaches 1 per μm to where all do, is 0.07 eV.", "Up to 8 eV, the mean ε₂, smoothed by 0.1 eV, has peaks of 6.0 at 1.5 eV, 6.0 at 2.8 eV and 7.8 at 5.2 eV.", "Light of 589 nm lies above the direct gap, so the index there is the real part of a complex one, which we haven't tested and which can change fast with the wavelength. The mean index rises by 1.0376 from 656 to 486 nm, for an Abbe number of 1.7, which doesn't count, since the crystal absorbs at or near those wavelengths.", "Sunlight (AM1.5G) offers 38.1 mA/cm² above the band gap of 1.24 eV, of which a film 500 nm thick on a mirror, with no reflection at its front, absorbs 29.3 by direct transitions. With only the radiative loss of a perfect absorber with that gap, a film's efficiency would be 25.3%. That is as uncertain as the absorption near the edge.", "The shift exceeds the gap that it corrects, so the strength of the absorption near the edge is uncertain. Where that absorption is strong, the index is uncertain too, even at long wavelengths. In a magnet one shift for all transitions is crude, and those within an ion's own shell, which colour many such crystals, are missing. Its magnetic order, with its orbitals, has less symmetry than the given structure, and so adds to any difference between polarisations. Domains, or warmth, would average that part out.", "The remaining notes are on the crystal's structure and ground state.", "In its magnetic order, a distortion strains the crystal by up to 0.8% and shifts atoms by up to 0.09 Å, which is averaged out in the structure that is given.", "Without a U, the gap in r²SCAN of a compound with moments on an open d shell can be several times too narrow."]}, "run_times": {"this_property": ["HSE06 single point with band energies, 2 runs (24 atoms, 18 k-points, bands at 7 k-points, spin-polarised): 90 s to 4.4 min each on 32 vCPUs (Intel Xeon).", "PBEsol+U single point, 2 runs (24 atoms, 6 k-points, spin-polarised): 26 to 54 s each on 4 vCPUs (Intel Xeon).", "PBEsol+U search for the lowest filling of the orbitals (24 atoms, 6 k-points, spin-polarised, light settings): 8.6 min on 4 vCPUs (Intel Xeon).", "r²SCAN single point with independent-particle optics (24 atoms, 256 k-points, 289 bands, k·p interpolation between the k-points, spin-polarised): 13 min on 16 vCPUs (Intel Xeon).", "r²SCAN single point with independent-particle optics (24 atoms, 256 k-points, 1 k-point for the optics, 60 empty bands, spin-polarised): 2.7 min on 16 vCPUs (AMD EPYC).", "Together these used 7.9 vCPU-hours."]}}